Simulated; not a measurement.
{"material": "amorphous Pb₄₀Bi₃₅Ga₂₅ oxide", "nominal_atomic_percent": {"Bi": 15.22, "Ga": 10.87, "O": 56.52, "Pb": 17.39}, "how_its_cells_were_made": "The learned potential PET-MAD-S 1.6 cooled 6 melts of about 100 atoms (starting temperature 3800 to 4300 K) at 84 to 96 K/ps, with its pressure corrected to DFT's, to 45% of their starting temperature, and then to 300 K in a few ps. VASP, in r²SCAN+rVV10 without spin, then relaxed each glass's atoms and volume at 0 K. Springs kept the hot anions from pairing. So fast a quench leaves more disorder than a real glass has, and the composition may really crystallise or unmix.", "cell": "Number 2 of 6. One cell's values scatter about the glass's.", "atoms_in_the_cell": {"Bi": 15, "Ga": 11, "O": 57, "Pb": 18}, "structure": {"method": "A learned potential's quench, last relaxed in r²SCAN+rVV10 by our DFT code.", "cubic_cell_side_angstrom": 12.169, "positions_angstrom": {"Bi": [[2.98, 0.54, 10.95], [9.82, 8.04, 8.2], [0.36, 10.78, 8.75], [6.17, 8.08, 9.5], [4.62, 11.84, 5.52], [11.19, 8.86, 1.56], [4.25, 10.03, 1.83], [10.05, 7.26, 4.55], [0.11, 5.76, 0.06], [1.58, 7.11, 3.06], [7.08, 8.86, 5.99], [4.54, 4.33, 10.08], [7.24, 11.45, 3.15], [2.3, 0.55, 2.45], [2.52, 3.56, 1.28]], "Ga": [[11.92, 2.58, 0.19], [3.76, 9.62, 8.0], [8.98, 2.23, 0.4], [10.71, 1.47, 9.55], [7.44, 5.71, 3.67], [10.84, 2.17, 6.79], [8.44, 11.08, 9.9], [4.15, 2.34, 7.61], [3.56, 6.35, 7.55], [5.62, 11.91, 8.93], [6.36, 12.15, 12.04]], "O": [[3.23, 2.44, 9.5], [9.49, 2.07, 8.09], [2.49, 6.93, 6.17], [5.47, 10.13, 8.58], [2.53, 9.12, 3.75], [0.42, 11.8, 3.15], [7.7, 10.96, 11.6], [1.16, 7.88, 1.1], [5.44, 10.48, 3.79], [12.0, 1.59, 8.16], [7.13, 7.55, 7.71], [8.35, 9.4, 9.3], [6.75, 1.37, 3.41], [10.51, 0.86, 5.49], [1.25, 3.75, 11.64], [3.09, 10.75, 12.14], [7.61, 11.42, 5.31], [9.24, 5.33, 3.86], [10.89, 4.16, 0.33], [3.04, 5.29, 8.98], [5.43, 3.42, 8.43], [0.32, 10.19, 10.78], [6.41, 4.25, 4.11], [9.1, 9.51, 2.13], [6.07, 5.83, 9.52], [4.42, 0.48, 7.78], [2.72, 2.42, 3.4], [2.7, 0.0, 4.74], [11.41, 3.63, 5.89], [4.94, 5.61, 6.55], [5.59, 11.67, 1.44], [2.59, 3.05, 6.88], [10.61, 6.81, 1.27], [3.67, 10.06, 6.25], [5.13, 0.23, 10.65], [12.05, 1.3, 10.97], [8.31, 3.58, 1.47], [11.89, 5.95, 4.4], [3.89, 6.8, 2.82], [7.24, 1.54, 0.21], [5.72, 8.75, 0.97], [9.15, 9.11, 6.43], [3.47, 1.64, 0.46], [7.41, 0.18, 8.96], [7.13, 6.26, 1.94], [9.49, 2.31, 10.78], [0.99, 5.13, 1.86], [11.65, 9.05, 8.04], [7.55, 7.16, 4.85], [11.87, 8.69, 3.51], [4.24, 7.87, 8.41], [2.39, 10.13, 9.04], [10.38, 6.66, 6.56], [0.96, 2.1, 1.55], [5.03, 2.39, 5.84], [10.16, 11.8, 9.85], [10.48, 1.52, 1.16]], "Pb": [[7.74, 2.46, 9.4], [7.19, 2.45, 5.31], [1.44, 1.93, 5.35], [6.17, 2.87, 1.85], [6.87, 5.23, 7.46], [4.11, 8.01, 4.91], [11.04, 4.05, 3.56], [1.33, 3.47, 9.0], [8.81, 5.48, 0.43], [11.11, 11.63, 11.93], [1.06, 10.25, 4.88], [7.93, 8.82, 0.44], [9.23, 11.58, 6.76], [0.23, 5.64, 6.56], [4.14, 4.27, 4.87], [5.1, 6.58, 1.06], [10.52, 0.28, 3.24], [2.18, 8.96, 11.19]]}}, "density": {"method": "The volume that VASP's r²SCAN+rVV10 gave after the learned potential's quench.", "known_error": "It was 4% from the measured density (root mean square) in 45 oxide glasses and dense films.", "g_per_cm3": 7.87}, "thermal_conductivity": {"method": "Calculated by the harmonic theory of Allen and Feldman, in r²SCAN+rVV10 without spin, by our plane-wave PAW DFT code. That relaxed the cell's atoms again at its volume, to 0.003 eV/Å, and found its force constants by perturbation theory, at 500 eV and Γ. They were interpolated to 4×4×4 wavevectors, with the long-ranged forces of the Born charges. A mode's diffusivity sums its couplings to the others by the heat flux, and we gave that sum's delta function a Gaussian's standard deviation of 0.71 meV, which is four spacings of the lower half of the modes. The modes have Bose–Einstein statistics, and the structure is frozen at every temperature. Anharmonicity, the long free paths of sound waves, any electrons' heat and a film's interfaces are left out.", "known_error": "It usually reads low, and it failed its check on films. For about 55 bulk oxide glasses at room temperature, it gave a median 0.8 of the measured value, and 0.65 to 1.1 for eight in ten. About a quarter of those were measured as diffusivities, which we multiplied by our own heat capacities. For 19 oxide and nitride films the median was 0.8 too, but that range was 0.5 to 1.6, and it predicted the changes between one laboratory's films no better than assuming none. In–Zn and In–Ga–Zn oxides read 0.45 to 0.75, and no oxide of Hf or Zr could be checked. Other temperatures are nearly unchecked, and the cold values can be much lower still, as Si₃N₄'s was at 100 K.", "cautions": ["Some of these results are doubtful; see the notes after them."], "at_300_k_w_per_m_k": 0.416, "along_x_y_and_z_at_300_k_w_per_m_k": [0.399, 0.446, 0.402], "by_temperature_w_per_m_k": {"100 K": 0.244, "150 K": 0.313, "200 K": 0.361, "250 K": 0.394, "300 K": 0.416, "400 K": 0.442, "500 K": 0.456, "600 K": 0.464}, "notes_on_the_results": {"cautions": ["In this cell, some interpolated modes away from Γ are imaginary, and are left out."]}}, "dielectric_response": {"method": "Perturbation theory in r²SCAN+rVV10 by our DFT code, on a shifted 2×2×2 mesh, with the ions' part from the harmonic modes at Γ. One soft mode can dominate that part in a cell.", "known_error": "These weren't themselves checked against measurements. In 356 oxide cells both constants were a median 2% above those of a method in VASP, whose static constant erred by about 25% against measured oxides. That one was 1.6 to 1.8 times too high for five of nine films with much La or Zr, and only 0.4 to 0.6 of the four highest measured constants, those of Nb₂O₅, SrTa₂O₆, LaLuO₃ and a bismuth borate.", "electronic_dielectric_constant": 4.99, "static_dielectric_constant": 20.6, "mean_born_charges_e": {"Bi": 3.81, "Ga": 3.05, "O": -2.48, "Pb": 2.82}}, "run_times": ["r²SCAN+rVV10 relaxation, perturbation theory with a field and Allen–Feldman sums in our DFT code (101 atoms): 888 s on 16 vCPUs (AMD EPYC)."]}